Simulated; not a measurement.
{"formula": "Eu4Cd2TlPb", "space_group": "P4/mmm", "property": "relaxed structure and formation energy", "method": {"name": "r²SCAN", "program": "our DFT code", "known_error": "On alloys and other crystals with few anions or none in our tests, it missed measured formation enthalpies by 0.05 eV per atom and volumes by 1.5% on average. Its competing phases and elements may have used any of our builds. Put on one zero, their energies agreed within 0.13 meV per atom in nine of ten, but about one magnetic run in fifty ended in another state."}, "notes": ["A learned potential took the relaxation's first steps, and DFT finished it. No distortion of lower symmetry was looked for, except any that an order of spins or orbitals brings, so the crystal may be unstable against one.", "The hull is built from a list of measured and predicted phases of these elements, in the same method. Most of those were relaxed by a learned potential and then loosely by DFT, which in a few left the potential's cell as it was.", "Without spin–orbit coupling, which lowers free atoms of Tl, Pb, Bi and Po, the cohesive energy is too high.", "The states at the Fermi level are averaged over about 0.1 eV.", "A label such as Cd1 counts that element's sites, in the structure's order.", "Our list of phases has no other structure of this formula, so none was compared.", "r²SCAN puts Eu's filled 4f levels too high, which narrows the gap of a compound of divalent Eu or closes it, and its volume can be 5% too small.", "r²SCAN can choose the wrong magnetic order in a metal."], "caution": "Some of these results are doubtful; see the notes after them.", "values": {"formation_energy_eV_per_atom": -0.54, "energy_above_hull_meV_per_atom": 0, "cohesive_energy_eV_per_atom": 2.51, "band_gap_eV": 0.0, "states_at_fermi_level_per_eV_per_atom": 0.57, "unenhanced_sommerfeld_coefficient_mJ_per_K2_per_mol_of_atoms": 1.33, "density_g_per_cm3": 8.42, "volume_Å3_per_atom": 30.69, "magnetic_order": "antiferromagnetic", "kind_of_order_is_decided_in_this_method": true, "net_moment_μB_per_formula_unit": 0.0, "formation_energy_with_spin_orbit_eV_per_atom": -0.565, "band_gap_with_spin_orbit_eV": 0.0, "states_at_fermi_level_with_spin_orbit_per_eV_per_atom": 0.71, "dimensions_of_bonding": 3, "is_polar": false, "nearest_neighbours_Å": {"Eu–Cd": 3.41, "Eu–Tl": 3.41, "Eu–Pb": 3.43}, "neighbours": {"Eu": "4 Cd (2 at 3.41 and 2 at 3.43 Å), 2 Tl at 3.41 Å, 2 Pb at 3.43 Å and 6 Eu (1 at 3.92, 4 at 3.94 and 1 at 3.98 Å)", "Cd1": "8 Eu at 3.43 Å [cube]", "Cd2": "8 Eu at 3.41 Å [cube]", "Tl": "8 Eu at 3.41 Å [cube]", "Pb": "8 Eu at 3.43 Å [cube]"}, "shortest_distances_of_other_pairs_Å": {"Cd–Tl": 3.94, "Cd–Pb": 3.94}, "lowest_mixture_of_other_formulas": [{"formula": "Eu2CdPb", "space_group": "Fm-3m", "share_of_atoms": 0.5, "formation_energy_eV_per_atom": -0.603, "structure_is_from": "the Materials Project"}, {"formula": "Eu2CdTl", "space_group": "Fm-3m", "share_of_atoms": 0.5, "formation_energy_eV_per_atom": -0.476, "structure_is_from": "the Materials Project"}], "energy_above_that_mixture_meV_per_atom": 0}, "structure": {"cell": {"a": 5.575, "c": 7.9}, "sites": [["Eu", "4i", 0, 0.5, 0.2522], ["Cd", "1a", 0, 0, 0], ["Cd", "1d", 0.5, 0.5, 0.5], ["Tl", "1b", 0, 0, 0.5], ["Pb", "1c", 0.5, 0.5, 0]], "relaxed_in": "r²SCAN", "before_relaxation": {"source": "a calculated one from the Open Quantum Materials Database", "space_group": "P4/mmm", "cell": {"a": 5.538, "c": 7.832}, "sites": [["Eu", "4i", 0, 0.5, 0.2504], ["Cd", "1a", 0, 0, 0], ["Cd", "1d", 0.5, 0.5, 0.5], ["Tl", "1b", 0, 0, 0.5], ["Pb", "1c", 0.5, 0.5, 0]]}}, "notes_on_the_results": {"notes": ["The values with spin–orbit coupling rest on a further run, with no atom moved and the spins started along c. All the others leave it out. In our tests on six compounds, our DFT code and VASP differed by 0.01 eV per atom on average in the coupling's effect on the formation energy. The coupling's change in the states at the Fermi level is only rough, above all near a band's edge, since its tetrahedra aren't corrected for the bands' curvature.", "The formation energy is relative to distorted bcc Eu (antiferromagnetic in r²SCAN), hcp Cd, hcp Tl and fcc Pb.", "In its magnetic order, a distortion strains the crystal by up to 0.3%, which is averaged out in the structure that is given."]}, "run_times": {"relaxation_and_ground_state": ["The learned potential PET-OMat, first guess at the structure, which DFT may not use (8 atoms): 12 s on 4 vCPUs (AMD EPYC).", "Our DFT code, r²SCAN single point, 11 runs (8 atoms, spin-polarised): from 12 s (36 k-points) to 34 s (400 k-points) on 4 vCPUs (AMD EPYC), summing to 3.2 min.", "Our DFT code, r²SCAN single point, 11 runs (spin-polarised): from 5 s (16 atoms, 100 k-points, light settings) to 21 s (16 atoms, 96 k-points, light settings) on 16 vCPUs, summing to 2.5 min.", "Our DFT code, r²SCAN relaxation, 2 runs (spin-polarised, 4 steps): 7 s (8 atoms, 150 k-points) and 35 s (16 atoms, 200 k-points) on 16 vCPUs.", "Our DFT code, r²SCAN single point with band energies (16 atoms, 200 k-points, bands at 91 k-points, spin-polarised): 3.7 min on 16 vCPUs (Intel Xeon).", "Our DFT code, r²SCAN single point with density of states (16 atoms, 36 k-points, 288-point k-mesh for the density of states, spin-polarised): 37 s on 16 vCPUs (Intel Xeon).", "Our DFT code, r²SCAN+SOC single point with density of states (16 atoms, 36 k-points, 288-point k-mesh for the density of states): 4.2 min on 16 vCPUs (Intel Xeon).", "Together these used 3.3 vCPU-hours."]}}